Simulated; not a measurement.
{"formula": "La2Ce2O5Se2", "space_group": "I4/mmm", "property": "band gap", "method": {"name": "HSE06, without phonons or spin–orbit coupling, but for the values that name the coupling", "program": "dft", "known_error": "In our three tests on gaps that end in an empty f level, HSE06 without spin–orbit coupling lay 0 to 1.1 eV above the measured optical gap."}, "notes": ["The change that spin–orbit coupling makes to the gap is from HSE06 made self-consistent with it."], "structure": {"cell": {"a": 4.233, "c": 25.703}, "sites": [["La", "4e", 0, 0, 0.3298], ["Ce", "4e", 0, 0, 0.0821], ["O", "2a", 0, 0, 0], ["O", "8g", 0, 0.5, 0.1098], ["Se", "4e", 0, 0, 0.2065]], "relaxed_in": "r²SCAN", "starting_structure": "a calculated one from the Alexandria database"}, "values": {"band_gap_eV": 1.64, "gap_type": "direct", "valence_top_at": "Γ", "conduction_bottom_at": "Γ", "least_direct_gap_eV": 1.64, "band_gap_with_spin_orbit_eV": 1.4, "least_direct_gap_with_spin_orbit_eV": 1.4}, "ground_state": {"method": "r²SCAN", "program": "dft", "energy_above_hull_meV_per_atom": 87, "band_gap_eV": 0.87, "magnetic_order": "none"}, "run_times": {"this_property": ["HSE06 single point with band energies, 2 runs (11 atoms): 3.4 min (72 k-points, bands at 2 k-points) and 5.8 min (147 k-points, bands at 5 k-points) on 16 vCPUs (Intel Xeon).", "r²SCAN+SOC single point with band energies (11 atoms, 49 k-points, with a search for the band edges over many further k-points): 26 s on 16 vCPUs (Intel Xeon).", "HSE06+SOC single point (11 atoms, 72 k-points): 13 min on 16 vCPUs (Intel Xeon).", "Together these used 6.0 vCPU-hours."]}}